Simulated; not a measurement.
{"formula": "C11H11NO2", "space_group": "P2_1", "property": "relaxed structure and formation energy", "method": {"name": "r²SCAN+rVV10", "program": "dft", "known_error": "On molecular and organic crystals with hydrogen in our tests, none with a Hubbard U, it put 14 formation energies 0.1 eV per atom below their measured enthalpies, and made volumes 5% too small, on average. Its competing phases and elements may have used any of our builds. Put on one zero, their energies agreed within 0.13 meV per atom in nine of ten, but about one magnetic run in fifty ended in another state."}, "notes": ["The hull is built from a list of measured and predicted phases of these elements, in the same method. Most of those were relaxed by a learned potential and then loosely by DFT, which in a few left the potential's cell as it was.", "The formation energy leaves out zero-point energy, which matters with so much hydrogen, and in our tests those of compounds rich in N–H bonds lay 0.06 to 0.19 eV per atom below their measured enthalpies.", "The cohesive energy is relative to free atoms, and not to free molecules.", "An organic compound can lie far above the hull and still keep, since its bonds change only over high barriers.", "The groups are judged by their atoms' distances, and leave out bonds to metals.", "A label such as C1 counts that element's sites, in the structure's order.", "The formation energy is relative to graphite, H₂ molecules, O₂ molecules and N₂ molecules.", "Our list of phases has no other structure of this formula, so none was compared.", "In a crystal of molecules, the gap in r²SCAN+rVV10 was typically 35 to 45% narrower than by G₀W₀ in our tests."], "values": {"formation_energy_eV_per_atom": -0.222, "energy_above_hull_meV_per_atom": 147, "cohesive_energy_eV_per_atom": 5.06, "band_gap_eV": 3.96, "gap_is_direct": false, "least_direct_gap_eV": 4.03, "density_g_per_cm3": 1.43, "volume_Å3_per_atom": 8.78, "magnetic_order": "none", "covalent_groups_of_non_metals_per_formula_unit": {"C11H11NO2": 1}, "dimensions_of_bonding": 0, "is_polar": true, "nearest_neighbours_Å": {"H–N": 1.02, "C–H": 1.08, "C–O": 1.21, "C–C": 1.39}, "neighbours": {"C1, C2, C3, C6 and C11": "1 H at 1.08 to 1.09 Å and 2 C at 1.39 to 1.40 Å (C–C–C 119 to 121°)", "C4 and C7": "1 O at 1.21 to 1.22 Å, 1 N at 1.37 to 1.38 Å and 1 C at 1.50 to 1.54 Å", "C5": "3 C (1 at 1.39, 1 at 1.40 and 1 at 1.53 Å)", "C8": "2 H at 1.09 Å (107° apart) and 2 C at 1.50 and 1.54 Å (C–C–C 106°)", "C9": "3 H at 1.09 Å and 1 C at 1.52 Å", "C10": "4 C (1 at 1.52, 1 at 1.53 and 2 at 1.54 Å)", "H1, H2, H4, H5, H6, H7, H8, H9, H10 and H11": "1 C at 1.08 to 1.09 Å", "H3": "1 N at 1.02 Å, facing 1 O at 1.79 Å (N–H···O 171°)", "O1 and O2": "1 C at 1.21 to 1.22 Å", "N": "1 H at 1.02 Å and 2 C at 1.37 and 1.38 Å (C–N–C 114°)"}, "lowest_mixture_of_other_formulas": [{"formula": "C", "share_of_atoms": 0.4}, {"formula": "NH3·H2O", "space_group": "Pbca", "share_of_atoms": 0.28, "formation_energy_eV_per_atom": -0.675}, {"formula": "CH4", "space_group": "I-43m", "share_of_atoms": 0.2, "formation_energy_eV_per_atom": -0.258, "structure_is_from": "the Materials Project"}, {"formula": "H2O", "space_group": "R-3", "share_of_atoms": 0.12, "formation_energy_eV_per_atom": -1.067, "structure_is_from": "the Materials Project"}], "energy_above_that_mixture_meV_per_atom": 147}, "structure": {"cell": {"a": 6.554, "b": 6.891, "c": 10, "beta": 103.51}, "sites": [["C", "2a", -0.003, 0, 0.4288], ["C", "2a", 0.0966, 0.0049, 0.5673], ["C", "2a", 0.1114, 0.0319, 0.3299], ["C", "2a", 0.1909, 0.9277, 0.91], ["C", "2a", 0.3116, 0.0424, 0.6104], ["C", "2a", 0.3249, 0.0717, 0.3716], ["C", "2a", 0.3316, 0.2029, 0.8359], ["C", "2a", 0.3439, 0.8544, 0.8308], ["C", "2a", 0.3444, 0.5517, 0.2054], ["C", "2a", 0.4174, 0.035, 0.7637], ["C", "2a", 0.424, 0.0791, 0.5108], ["H", "2a", 0.0043, 0.9762, 0.6423], ["H", "2a", 0.0348, 0.0255, 0.2213], ["H", "2a", 0.1067, 0.2107, 0.9583], ["H", "2a", 0.1693, 0.4679, 0.602], ["H", "2a", 0.2701, 0.7428, 0.7584], ["H", "2a", 0.2796, 0.4332, 0.255], ["H", "2a", 0.2792, 0.5426, 0.0948], ["H", "2a", 0.2963, 0.6902, 0.2411], ["H", "2a", 0.4166, 0.0918, 0.2954], ["H", "2a", 0.4096, 0.6104, 0.4595], ["H", "2a", 0.4736, 0.7855, 0.9039], ["O", "2a", 0.0804, 0.8315, 0.9668], ["O", "2a", 0.3743, 0.3737, 0.8328], ["N", "2a", 0.1963, 0.127, 0.9096]], "relaxed_in": "r²SCAN+rVV10", "before_relaxation": {"source": "a measured one from the Crystallography Open Database", "space_group": "P2_1", "cell": {"a": 6.708, "b": 7.011, "c": 10.021, "beta": 102.64}, "sites": [["C", "2a", 0.0058, 0, 0.4318], ["C", "2a", 0.1013, 0.0042, 0.5694], ["C", "2a", 0.1181, 0.0302, 0.3328], ["C", "2a", 0.1877, 0.9322, 0.9113], ["C", "2a", 0.3105, 0.0387, 0.6112], ["C", "2a", 0.3252, 0.0661, 0.3733], ["C", "2a", 0.3252, 0.2009, 0.8339], ["C", "2a", 0.3402, 0.8579, 0.8339], ["C", "2a", 0.355, 0.5518, 0.2053], ["C", "2a", 0.4118, 0.0344, 0.7645], ["C", "2a", 0.4209, 0.0724, 0.5111], ["H", "2a", 0.0229, 0.9831, 0.6363], ["H", "2a", 0.0536, 0.0263, 0.2384], ["H", "2a", 0.113, 0.1959, 0.9474], ["H", "2a", 0.1369, 0.4764, 0.5946], ["H", "2a", 0.2757, 0.7632, 0.7645], ["H", "2a", 0.298, 0.4473, 0.2501], ["H", "2a", 0.3008, 0.5453, 0.1063], ["H", "2a", 0.317, 0.6741, 0.2401], ["H", "2a", 0.4032, 0.0867, 0.3061], ["H", "2a", 0.4372, 0.6, 0.4629], ["H", "2a", 0.457, 0.797, 0.897], ["O", "2a", 0.0774, 0.8389, 0.9683], ["O", "2a", 0.3651, 0.3684, 0.8275], ["N", "2a", 0.1929, 0.1277, 0.9091]]}}, "measured": ["Measured at 100 K: a = 6.708 Å, b = 7.011 Å, c = 10.021 Å and β = 102.64° (Khrustalev et al., Crystal Growth & Design, 2014; COD 4511395). The relaxed volume is 4.5% smaller. In the measured cell, the relaxed fractional coordinates put every atom but H within 0.08 Å of its measured place, and every H within 0.23 Å. A measured place of H is often rough, above all where it was found with X-rays, which hardly see H and put it too near the atom that it is bonded to."], "notes_on_the_results": {"notes": ["DFT reaches this structure both by itself and after a learned potential has taken the relaxation's first steps. No distortion of lower symmetry was looked for, except any that an order of spins or orbitals brings, so the crystal may be unstable against one.", "The strongest bonds, judged by their lengths, form separate C₁₁H₁₁O₂N groups, and the shortest contact between those is H–O at 1.79 Å. Between atoms other than H it is O–N at 2.80 Å.", "No moments survive from a start with parallel spins.", "The band gap is indirect, from the zone-boundary point k = (0, 0, 0.5) to a point near k = (0.49, 0.3, −0.03). The least direct gap lies at the zone-boundary point k = (0, 0, 0.5). Here k is in the reciprocal axes of the conventional cell."]}, "run_times": {"relaxation_and_ground_state": ["The learned potential PET-MAD, first guess at the structure, which DFT may not use (50 atoms): 44 s on 4 vCPUs (AMD EPYC).", "r²SCAN+rVV10 single point, 2 runs (50 atoms, 24 k-points, spin-polarised): 14 to 18 s each on 16 vCPUs (AMD EPYC).", "r²SCAN+rVV10 relaxation, 4 runs (50 atoms): from 14 s (12 k-points, 6 steps) to 33 s (24 k-points, 13 steps) on 16 vCPUs (AMD EPYC), summing to 89 s.", "r²SCAN+rVV10 single point with band energies, 3 runs (50 atoms, 24 k-points): from 16 s (bands at 16 k-points) to 30 s (bands at 82 k-points) on 16 vCPUs (AMD EPYC), summing to 64 s.", "Together these used 52 vCPU-minutes."]}}